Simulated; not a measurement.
{"property": "XPS core-level shifts at a defect", "host": "bulk hexagonal BN", "formula": "BN", "space_group": "P6_3/mmc", "defect": "Mg on a site of B next to a vacancy of N", "symbol": "Mg_B–v_N(-2)", "charge": -2, "series": ["Core-level shifts of Mg in bulk hexagonal BN", "Core-level shifts of the host's atoms around a guest on a site of B next to a vacancy of N in bulk hexagonal BN"], "method": "Every value is calculated by DFT, and not measured, in the plane-wave PAW program VASP 6.6.1. The cell has 168 sites, on the measured lattice (Wyckoff, Crystal Structures, volume 1, 1963), with one mean-value k-point, a cutoff of 410 eV and the PAW files B_GW, Mg_GW and N. The start is the lowest state of this charge in an earlier search of many sites, shapes and spins, in r²SCAN and HSE06. Its relaxation is in the meta-GGA r²SCAN, as a closed shell. That state's bonds, charges and core levels are used to choose at most three atoms, within 5.5 Å of the defect. On that structure, r²SCAN, the screened hybrid HSE06 and the GGA PBEsol give each one's binding energy as the difference of two total energies (ΔSCF), without and with a whole core hole. Its electron leaves the cell, the valence electrons relax, and the atoms and the other core electrons are held. The hole has no spin, and there is no spin–orbit coupling. Such an energy holds a constant of the PAW file, so only its shift is given, from a reference in the same supercell. Our own code aligns each cell with the perfect one by its far atoms' core levels, and takes out the potential of a charged defect's images, as Kumagai and Oba's point charges (Phys. Rev. B 89, 195205) in the crystal's calculated static permittivity. Bader charges are from critic2, with the smooth valence density summed in the whole density's basins, so they can differ from all-electron ones. The warm-ups start from neutral atoms' density, which in a charged cell draws a harmless warning from VASP's mixer (BRMIX).", "definitions": "A positive shift is to a higher binding energy. It's that between two peaks of one sample, with one Fermi level, in the limit of few defects. A defect that moves the Fermi level also moves all the peaks together, which isn't counted. A charged defect's own potential is counted, with no screening by free carriers or by a nearby defect of the other sign. The initial-state part is from the Kohn–Sham core level in the ground state, and the screening part is the rest, which is negative where the electrons screen the hole better than at the reference. The final state is the one that an SCF with a closed shell reached, and there are no satellites, widths or intensities. Few atoms lie beside a dilute defect, so a shift doesn't show that its peak could be seen. A small v is a vacancy.", "lab_check": "This method missed its lab check, whose mark was a mean miss of 25%. On 36 shifts of a host's atom with one or two known bonds changed, r²SCAN's mean miss was 0.63 eV, or 56% of the measured shifts' mean size (59% in HSE06 and 52% in PBEsol). Of the 34 that were measured at 0.3 eV or more, it gave 33 the right sign and 1 almost no shift, but it gave the smaller shift of Si–H in silicon the wrong sign. All are lines of O, C, Si, Ge or As, so no metal's line was checked, and none was measured at a lone defect in a bulk crystal. They are of the same bond at a surface, at an interface or in a film, where its strain, screening and charge differ. Our shift was too large in 13 of the 14 where our defect was charged (mostly O–H), and too small in 15 of the 22 where it was neutral. On 6 shifts between two forms of a guest, mostly in heavily doped or implanted samples, r²SCAN's mean miss was 2.55 eV (89%), with every sign right. Most of that miss is from two shifts in SiO₂ between forms of opposite charge, which it made about 2.5 times too large.", "known_error": "In our tests in r²SCAN, a cell about twice as large moved 35 shifts at 16 charged defects by a mean 0.02 eV (1.5% of their mean size) and at most 0.08, and 12 shifts at 6 neutral ones by a mean 0.04 eV (6%) and at most 0.15, at a deep defect in silicon. A cutoff of 600 eV with harder PAW files for the light elements moved 20 shifts by a mean 0.01 eV (0.7%). Like atoms' core levels in the perfect cells differ by up to 0.04 eV, and mostly by under 0.01, so a shift of under 0.1 eV means little. Searching 61 defects again, with three times the random moves, found a lower state at 7 of their 183 stable charges (4%).", "notes": ["Any electrons in the empty site are counted in its neighbours' Bader charges, and can be shared out unevenly among like atoms, so only their sum is reliable.", "In our test on one pair of gas molecules, the frozen core of this PAW file for Mg made the Mg 2p shift 13% larger than all-electron ΔSCF's in PySCF.", "In our test on one pair of gas molecules, the frozen core of this PAW file for B made the B 1s shift 7% larger than all-electron ΔSCF's in PySCF."], "lines": [{"line": "Mg 2p", "atom": "Mg1", "which": "the defect's own Mg", "neighbours_in_r²SCAN": "3 N at 1.92 to 2.34 Å and 2 B at 2.29 to 2.30 Å", "Bader_charge_in_r²SCAN_e": 1.56, "against": "the line of Mg_B(-1) in the same crystal", "shift_eV": {"r²SCAN": -0.76, "HSE06": -0.78, "PBEsol": -0.68}, "agreement_between_methods": "The three methods agree on the sign. They span 0.10 eV, or 14% of their mean size.", "parts_in_r²SCAN_eV": {"initial_state": -0.36, "screening": -0.4}, "alignment_and_images_included_in_r²SCAN_eV": -0.73, "reference_sites_in_r²SCAN": [{"neighbours": "4 N at 1.88 to 2.23 Å", "Bader_charge_e": 1.6}]}, {"line": "B 1s", "atom": "B3", "which": "the B whose bonds the defect changes most, or one of several such, which is on or near a site of its own, 1.2 Å from the nearest part of the defect", "neighbours_in_r²SCAN": "2 N at 1.49 to 1.62 Å and 1 B at 1.86 Å", "Bader_charge_in_r²SCAN_e": 0.94, "against": "the line of B in the perfect crystal", "shift_eV": {"r²SCAN": -3.76, "HSE06": -3.78, "PBEsol": -3.37}, "agreement_between_methods": "The three methods agree on the sign. They span 0.41 eV, or 11% of their mean size.", "parts_in_r²SCAN_eV": {"initial_state": -2.29, "screening": -1.47}, "alignment_and_images_included_in_r²SCAN_eV": -1.35, "reference_sites_in_r²SCAN": [{"neighbours": "3 N at 1.45 Å", "Bader_charge_e": 2.22}]}, {"line": "N 1s", "atom": "N5", "which": "the N whose bonds the defect changes most, or one of several such, which is on or near a site of its own, 1.9 Å from the nearest part of the defect", "neighbours_in_r²SCAN": "2 B at 1.38 Å and 1 Mg at 1.92 Å", "Bader_charge_in_r²SCAN_e": -2.2, "against": "the line of N in the perfect crystal", "shift_eV": {"r²SCAN": -4.03, "HSE06": -4.09, "PBEsol": -3.89}, "agreement_between_methods": "The three methods agree on the sign. They span 0.20 eV, or 5% of their mean size.", "parts_in_r²SCAN_eV": {"initial_state": -3.91, "screening": -0.12}, "alignment_and_images_included_in_r²SCAN_eV": -1.33, "reference_sites_in_r²SCAN": [{"neighbours": "3 B at 1.45 Å", "Bader_charge_e": -2.22}]}], "structure_in_r²SCAN": {"shape": "One Mg lies 0.96 Å from a 3-fold site of B, with 3 N at 1.92 to 2.34 Å and 2 B at 2.29 to 2.30 Å. A 3-fold site of N is empty, 1.48 Å from the Mg. Of the host's other atoms, these have drawn together: B–B from 2.50 to 1.86 Å.", "largest_force_eV_per_Å": 0.02, "triplet_above_the_closed_shell_at_this_structure_and_k_point_eV": 1.18, "nearest_and_most_shifted_atoms": {"columns": "atom, x, y and z (Å from the defect's middle), Bader charge (e), and initial-state shift (eV; B 1s, Mg 2p and N 1s) from its own site in the perfect crystal, or for one of the defect's own atoms from its reference", "rows": ["Mg1 -0.493 0.302 0.458 +1.56 -0.36", "B2 0.626 -1.424 -0.564 +0.96 -2.28", "B3 1.554 0.189 -0.560 +0.94 -2.29", "N4 -2.167 -0.285 -0.284 -2.20 -3.90", "N5 -0.820 2.065 -0.236 -2.20 -3.91", "N6 -0.740 -2.276 -0.555 -2.19 -1.69", "N7 -0.761 0.425 2.780 -2.30 -0.65", "N8 1.611 1.806 -0.546 -2.19 -1.66", "N9 1.758 -2.395 -0.486 -2.24 -2.05", "N10 2.958 -0.313 -0.482 -2.24 -2.04", "B11 0.523 -0.315 2.769 +2.11 -1.04", "B12 -2.072 -1.650 -0.489 +2.20 -2.52", "B13 0.408 2.660 -0.468 +2.20 -2.50", "B14 -0.760 1.880 2.872 +2.21 -0.80", "B15 3.014 -1.735 -0.465 +2.20 -2.32", "B16 -2.020 -0.304 2.869 +2.21 -0.82", "B17 -3.322 0.472 -0.384 +2.21 -2.34", "B18 -2.050 2.688 -0.367 +2.21 -2.34"]}, "references": {"Mg_B(-1)": "One Mg lies between the sites, with 4 N at 1.88 to 2.23 Å. A 3-fold site of B is empty, 1.11 Å from the Mg."}, "primitive_cell_Å": ["2.5040 0.0000 0.0000", "-1.2520 2.1685 0.0000", "0.0000 0.0000 6.6610"], "supercell_matrix": [[-2, 3, -1], [-2, 3, 1], [5, 3, -1]], "nearest_image_Å": 12.8}, "run_times": ["r²SCAN relaxation in VASP, with core levels and a triplet's single point, 2 runs (167 to 168 atoms): 508 to 1,703 s each on 16 vCPUs (AMD EPYC).", "r²SCAN relaxation of the perfect cell in VASP, with core levels (168 atoms): 107 s on 16 vCPUs (AMD EPYC).", "r²SCAN single point in VASP, and its Bader charges in critic2, 3 runs (167 to 168 atoms): 129 to 213 s each on 16 vCPUs (AMD EPYC, Intel Xeon).", "r²SCAN single points without a core hole and with each, in VASP, from a semilocal warm-up, 4 runs (167 to 168 atoms): 430 to 498 s each on 16 vCPUs (AMD EPYC, Intel Xeon).", "HSE06 single point without a core hole, in VASP, from a semilocal warm-up, 3 runs (167 to 168 atoms): 346 to 569 s each on 16 vCPUs (AMD EPYC, Intel Xeon).", "HSE06 single point with a core hole, in VASP, from a semilocal warm-up, 6 runs (167 to 168 atoms): 361 to 634 s each on 16 vCPUs (AMD EPYC).", "PBEsol single points without a core hole and with each, in VASP, from a semilocal warm-up, 4 runs (167 to 168 atoms): 134 to 224 s each on 16 vCPUs (AMD EPYC).", "PBEsol single point without a core hole, in VASP, from a semilocal warm-up (168 atoms): 57 s on 16 vCPUs (AMD EPYC)."]}